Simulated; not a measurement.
{"formula": "ZnBeSi2N4", "space_group": "I-4", "property": "Pockels effect", "method": {"name": "r²SCAN perturbation theory for χ⁽²⁾, the Raman tensors, the Born charges and the vibrations at Γ, in a clamped cell at 0 K and at low optical frequency", "program": "The DFT code for the response and the vibrations for the crystal's structure, with our own scripts for combining those by Veithen, Gonze and Ghosez's formula", "known_error": "In our tests on ten bulk crystals with gaps over 1.5 eV in r²SCAN, a main entry was typically 16% from the measured one and 0.6 to 1.3 times it, but three or four times off against films of AlN and GaN, and other entries were rougher."}, "notes": ["r is in Voigt's notation, with x, y and z along a, b and c. Symmetry gives the entries that aren't listed, and all change sign in the inverted crystal.", "Each largest value is over all polarisations of the light and directions of the field. The field's sense, which isn't given, is the one that makes r positive, and its parts' signs follow that.", "A field E changes the refractive index n by −n³rE/2.", "The remaining notes are on the crystal's structure and ground state.", "The gap in r²SCAN is typically 20 to 30% too narrow, by our tests."], "values": {"largest_r_pm_per_V": 0.17, "largest_n3r_pm_per_V": 1.68, "largest_n3r_over_the_permittivity_along_the_field_pm_per_V": 0.19, "of_the_largest_r": {"light_polarised": "at θ = 61° from z and φ = 20° from x", "field": "at θ = 44° from z and φ = 44° from x", "electrons_part_pm_per_V": 0.43, "ions_part_pm_per_V": -0.26, "clamped_permittivity_along_the_field": 8.91, "vibrations_that_give_most": [{"frequency_cm-1": 733, "part_pm_per_V": -0.07, "kinetic_energy": "53% on N and 45% on Si"}, {"frequency_cm-1": 893, "part_pm_per_V": -0.05, "kinetic_energy": "80% on N and 20% on Si"}, {"frequency_cm-1": 472, "part_pm_per_V": -0.04, "kinetic_energy": "68% on Si, 18% on N and 13% on Be"}]}, "r_pm_per_V": {"r13": -0.12, "r41": -0.12, "r63": -0.1, "r51": -0.06}, "electrons_parts_pm_per_V": {"r13": -0.01, "r41": -0.49, "r63": -0.49, "r51": -0.01}, "ions_parts_pm_per_V": {"r13": -0.12, "r41": 0.37, "r63": 0.39, "r51": -0.05}, "refractive_indices_for_light_polarised": {"across c": 2.151, "along c": 2.149}}, "structure": {"cell": {"a": 4.24, "c": 8.256}, "sites": [["Zn", "2a", 0, 0, 0], ["Be", "2c", 0, 0.5, 0.25], ["Si", "2b", 0, 0, 0.5], ["Si", "2d", 0, 0.5, 0.75], ["N", "8g", 0.219, 0.2311, 0.6336]], "relaxed_in": "r²SCAN", "starting_structure": "a calculated one from the Open Quantum Materials Database"}, "ground_state": {"method": "r²SCAN", "program": "dft", "energy_above_hull_meV_per_atom": 51, "magnetic_order": "none"}, "notes_on_the_results": {"notes": ["The electrons' response keeps r²SCAN's own gap, which is about 4.0 eV on its k-mesh, though a mesh can miss the band edges. The cell is clamped, as above its acoustic resonances, so the part that a piezoelectric strain adds is left out.", "The product n³r is largest for about the same light and field as r.", "The ratio of n³r to the clamped permittivity along the field is largest for about the same light and field as r.", "The structure was relaxed with older ones."]}, "run_times": {"this_property": ["r²SCAN DFPT Γ-point phonons, permittivity and Born charges with their ground state (8 atoms, 128 k-points, further k-points of its own for the field's response): 34 s on 16 vCPUs (Intel Xeon).", "r²SCAN DFPT Raman tensors and χ⁽²⁾ with their ground state (8 atoms, 4×4×4 k-mesh, further k-points of its own for the field's response): 46 s on 16 vCPUs (Intel Xeon).", "Together these used 21 vCPU-minutes."]}}